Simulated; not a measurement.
{"formula": "Cs3Li2PuBr9", "space_group": "P-3m1", "property": "band gap", "method": {"name": "HSE06, without phonons or spin–orbit coupling", "program": "dft", "known_error": "We have no test on such magnets, and in our tests on four magnetic dioxides of actinides HSE06 missed the measured gap by 0.3 eV on average."}, "notes": ["Whether the gap is direct is judged in the zone of the magnetic cell, which is twice as large as the crystal's primitive cell and folds its bands.", "Spin–orbit coupling, which is left out, splits a partly filled f shell, and may change this gap markedly.", "The remaining notes are on the crystal's structure and ground state.", "A partly filled 5f shell has several states in r²SCAN, and a calculation can end in one that is up to 0.1 eV per atom above the lowest, with another gap and another ranking of the magnetic orders.", "r²SCAN puts the filled 5f levels of plutonium too high and the empty ones too low, so the real gap may be much wider than r²SCAN's, as it was by 1.5 to 2 eV in our tests of three dioxides.", "r²SCAN+rVV10 can choose the wrong magnetic order, or give one to a crystal that really has none."], "caution": "The crystal's structure or ground state is in some doubt; see the notes after the results.", "values": {"band_gap_eV": 1.41, "gap_type": "direct", "least_direct_gap_eV": 1.41, "band_gap_with_spin_orbit_eV": null}, "structure": {"cell": {"a": 7.722, "c": 9.637}, "sites": [["Cs", "1a", 0, 0, 0], ["Cs", "2d", "1/3", "2/3", 0.307], ["Li", "2d", "1/3", "2/3", 0.8904], ["Pu", "1b", 0, 0, 0.5], ["Br", "3e", 0.5, 0, 0], ["Br", "6i", 0.1673, 0.8327, 0.6657]], "relaxed_in": "r²SCAN+rVV10", "starting_structure": "a calculated one from the Alexandria database"}, "ground_state": {"method": "r²SCAN+rVV10", "program": "dft", "energy_above_hull_meV_per_atom": 17, "band_gap_eV": 0.54, "band_gap_with_spin_orbit_eV": 0.64, "magnetic_order": "antiferromagnetic"}, "notes_on_the_results": {"notes": ["HSE06 with spin–orbit coupling isn't set up here for magnets. The change that the coupling makes in r²SCAN+rVV10 would leave a gap of 1.51 eV, but what it does to this partly filled shell there needn't hold in HSE06.", "The remaining notes are on the crystal's structure and ground state.", "The ground state's moments on plutonium are the spins alone, without the orbital moments that spin–orbit coupling brings. The real moments on plutonium, and their order, may be quite different, or they may vanish.", "The spins lie 7.7 Å or more apart and hardly couple, so they would be paramagnetic at all but the lowest temperatures."]}, "run_times": {"this_property": ["HSE06 single point with band energies, 2 runs (30 atoms, 8 k-points, bands at 4 k-points, spin-polarised): 20 to 21 min each on 32 vCPUs (Intel Xeon).", "PBEsol+U single point, with its SCF unconverged (30 atoms, 4 k-points, spin-polarised): 7.0 min on 4 vCPUs (Intel Xeon).", "PBEsol+U single point, 2 runs (30 atoms, 4 k-points, spin-polarised): 27 s to 3.7 min each on 4 vCPUs (Intel Xeon).", "PBEsol+U search for the lowest filling of the orbitals (30 atoms, 4 k-points, spin-polarised, light settings): 10 min on 4 vCPUs (Intel Xeon).", "Together these used 23 vCPU-hours."]}}